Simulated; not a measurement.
{"formula": "Sc6Ni16Al7", "space_group": "Fm-3m", "property": "relaxed structure and formation energy", "method": {"name": "r²SCAN", "program": "dft", "known_error": "On alloys and other crystals with few anions or none in our tests, it missed measured formation enthalpies by 0.05 eV per atom and volumes by 1.5% on average. Its competing phases and elements may have used any of our builds. Put on one zero, their energies agreed within 0.13 meV per atom in nine of ten, but about one magnetic run in fifty ended in another state."}, "notes": ["A learned potential took the relaxation's first steps, and DFT finished it. No distortion of lower symmetry was looked for, except any that an order of spins or orbitals brings, so the crystal may be unstable against one.", "The hull is built from a list of measured and predicted phases of these elements, in the same method. Most of those were relaxed by a learned potential and then loosely by DFT, which in a few left the potential's cell as it was.", "In our tests the cohesive energies of 22 transition metals missed by 0.4 eV per atom on average, and a compound carries its elements' errors in proportion.", "The states at the Fermi level are averaged over about 0.1 eV.", "A label such as Ni1 counts that element's sites, in the structure's order.", "The formation energy is relative to hcp Sc (ferromagnetic in r²SCAN, unlike the real metal; the moments lower that metal by about 40 meV per Sc atom), ferromagnetic fcc Ni and fcc Al.", "Our list of phases has no other structure of this formula, so none was compared."], "structure": {"cell": {"a": 11.626}, "sites": [["Sc", "24e", 0.2838, 0, 0], ["Ni", "32f", 0.1218, 0.1218, 0.1218], ["Ni", "32f", 0.3287, 0.3287, 0.3287], ["Al", "4a", 0, 0, 0], ["Al", "24d", 0, 0.25, 0.25]], "relaxed_in": "r²SCAN", "before_relaxation": {"source": "a calculated one from the Alexandria database", "space_group": "Fm-3m", "cell": {"a": 11.721}, "sites": [["Sc", "24e", 0.2839, 0, 0], ["Ni", "32f", 0.1218, 0.1218, 0.1218], ["Ni", "32f", 0.3299, 0.3299, 0.3299], ["Al", "4a", 0, 0, 0], ["Al", "24d", 0, 0.25, 0.25]]}}, "values": {"formation_energy_eV_per_atom": -0.599, "energy_above_hull_meV_per_atom": 0, "cohesive_energy_eV_per_atom": 4.87, "band_gap_eV": 0.0, "states_at_fermi_level_per_eV_per_atom": 0.75, "unenhanced_sommerfeld_coefficient_mJ_per_K2_per_mol_of_atoms": 1.76, "density_g_per_cm3": 5.91, "volume_Å3_per_atom": 13.55, "magnetic_order": "none", "dimensions_of_bonding": 3, "is_polar": false, "nearest_neighbours_Å": {"Ni–Al": 2.37, "Sc–Ni": 2.75}, "neighbours": {"Sc": "8 Ni (4 at 2.75 and 4 at 2.86 Å), 4 Al at 2.93 Å and 4 Sc at 3.55 Å [1 more Al at 3.30 Å]", "Ni1": "4 Al (1 at 2.45 and 3 at 2.54 Å), 6 Ni (3 at 2.54 and 3 at 2.83 Å) and 3 Sc at 2.75 Å", "Ni2": "3 Al at 2.37 Å, 6 Ni (3 at 2.54 and 3 at 2.59 Å) and 3 Sc at 2.86 Å [icosahedron]", "Al1": "8 Ni at 2.45 Å [cube]", "Al2": "8 Ni (4 at 2.37 and 4 at 2.54 Å) and 4 Sc at 2.93 Å [icosahedron]"}, "lowest_mixture_of_other_formulas": [{"formula": "Sc3Ni6Al2", "space_group": "Im-3m", "share_of_atoms": 0.569, "formation_energy_eV_per_atom": -0.59, "structure_is_by_analogy": true}, {"formula": "NiAl", "space_group": "Pm-3m", "share_of_atoms": 0.276, "formation_energy_eV_per_atom": -0.676, "structure_is_from": "the Materials Project"}, {"formula": "ScNi2", "space_group": "Fd-3m", "share_of_atoms": 0.155, "formation_energy_eV_per_atom": -0.488, "structure_is_from": "the Materials Project"}], "energy_above_that_mixture_meV_per_atom": -1}, "notes_on_the_results": {"notes": ["The relaxed crystal is itself among the listed phases, one from Alexandria.", "No lower state came from starting with parallel or opposed spins."]}, "run_times": {"relaxation_and_ground_state": ["The learned potential PET-OMat, first guess at the structure, which DFT may not use (29 atoms): 11 s on 4 vCPUs (AMD EPYC).", "r²SCAN single point, 4 runs (29 atoms): from 16 s (108 k-points, light settings) to 45 s (6×6×6 k-mesh) on 4 vCPUs (Intel Xeon), summing to 2.0 min.", "r²SCAN single point, 11 runs (spin-polarised, light settings): from 6 s to 1.9 min (both of those: 29 atoms, 5×5×5 k-mesh) on 16 vCPUs, summing to 6.7 min.", "r²SCAN relaxation (29 atoms, 5×5×5 k-mesh, 5 steps): 30 s on 16 vCPUs (Intel Xeon).", "r²SCAN single point with band energies (29 atoms, 5×5×5 k-mesh, bands at 29 k-points): 24 s on 16 vCPUs (Intel Xeon).", "Together these used 2.2 vCPU-hours."]}}